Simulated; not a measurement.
{"material": "amorphous Zr₇₀Si₃₀ oxide", "family": "amorphous high-κ oxides", "design": {"base": "Zr", "second": "Si", "second_percent": 30, "third": null, "third_percent": 0, "fourth": null, "fourth_percent": 0, "nitrogen": 0}, "nominal_atomic_percent": {"O": 66.67, "Si": 10.0, "Zr": 23.33}, "method": "One cell of this glass, which learned potentials quenched from the melt and DFT then relaxed. One cell's values scatter about the glass's. Springs kept the hot anions from pairing. So fast a quench leaves more disorder than a real glass has, and the composition may really crystallise or unmix. VASP then calculated the cells in r²SCAN+rVV10 at one k-point, without spin. A cell counts as relaxed if no force is over 0.15 eV/Å. A learned potential proposes how the ions follow a strain or a field, and directions in which it slides are pinned. That can leave one cell's modulus a fifth too high. The moduli are Voigt's averages, an upper bound. Neighbours are counted within 1.32 times the cation's usual distance to its three nearest anions, and their means are over the cations. The mean bond length averages each kind of bond's median. The formation energy is from the elements' crystals and molecules, whose runs had their own cutoff and k-meshes, with no correction. The electrons' responses are plain r²SCAN's. The spectrum is of independent electrons on a finer mesh, with the empty bands raised by HSE06's shift. Tauc's line is fitted where α is 30,000 to 200,000 per cm, and no gap is given where it ends well below the cells' lowest transitions. The index is at 633 nm, from ε∞ in a finite field, with that spectrum's dispersion.", "check_against_measurements": {"summary": "Against measurements on dense films and bulk glasses of oxides and oxynitrides, this method's mean error, and its root-mean-square error in a change, were: density 1% low and 5% (45 cases); Young's modulus 18% low and 21% (29 cases); index 1% high and 3% (34 cases); dielectric constant κ 3% low and 37% (76 cases); Tauc gap 13% low and 23% (31 cases, and 1 with no value). Over amorphous materials of all sorts, they were 1% high and 2% for 50 bond lengths, and 1% high and 13% for 53 coordination numbers. No formation energy or thermal conductivity was compared.", "properties": {"density": {"bar": "met", "least_change_taken_as_resolved": "12%"}, "Young's modulus": {"bar": "missed, with an error in a change of 21% (23% among films), against a bar of 11% and 64% for predicting no change", "least_change_taken_as_resolved": "26%"}, "refractive index": {"bar": "missed, with an error in a change of 4.1% among films, against a bar of 3.5% and 19% for predicting no change", "least_change_taken_as_resolved": "7%"}, "dielectric constant κ": {"bar": "missed, with an error in a change of 37% (45% among films), against a bar of 15% and 90% for predicting no change", "least_change_taken_as_resolved": "57%"}, "Tauc gap": {"bar": "missed, with an error in a change of 23%, against a bar of 9% and 39% for predicting no change", "least_change_taken_as_resolved": "26%"}, "mean bond length": {"bar": "missed, with an error in a change of 2.7% among films, against a bar of 2% and 22% for predicting no change", "least_change_taken_as_resolved": "4%"}, "mean coordination number": {"bar": "missed, with an error in a change of 13% (15% among films), against a bar of 10% and 69% for predicting no change", "least_change_taken_as_resolved": "17%"}}}, "known_limit": "In the comparison with measurements, five of nine films with much La or Zr had a calculated κ of 1.6 to 1.8 times the measured one, though two of LaLuO₃ had a third too little. So a rise in κ that comes from adding either may not be real.", "atoms_in_the_cell": {"O": 66, "Si": 10, "Zr": 23}, "density_g_per_cm3": 4.581, "youngs_modulus_gpa": 113.443, "mean_coordination": 5.788, "mean_bond_length_angstrom": 2.035, "formation_energy_ev_per_atom": -3.431, "static_dielectric_constant": 16.84, "refractive_index": 1.995, "tauc_gap_ev": 5.394, "bulk_modulus_gpa": 90.945, "shear_modulus_gpa": 43.899, "electronic_dielectric_constant": 3.864, "hse06_gap_between_levels_at_gamma_ev": 5.333, "failures": [], "structure_from_the_learned_potential": {"cubic_cell_side_angstrom": 10.773, "positions_angstrom": {"O": [[3.942, 9.262, 6.544], [5.83, 6.06, 3.985], [0.057, 6.672, 8.816], [7.923, 5.204, 2.978], [9.615, 3.949, 5.162], [0.496, 5.968, 6.08], [6.367, 8.796, 8.584], [3.75, 0.088, 9.013], [5.795, 3.485, 7.906], [1.665, 7.681, 10.624], [9.347, 10.277, 0.831], [9.337, 4.825, 7.578], [3.941, 4.939, 0.672], [8.163, 10.128, 3.07], [6.574, 5.52, 0.27], [6.217, 3.666, 5.153], [1.234, 0.154, 0.663], [10.03, 8.671, 4.683], [8.189, 3.132, 1.507], [9.557, 4.693, 10.683], [2.419, 7.987, 8.129], [8.015, 6.188, 5.556], [3.797, 2.816, 9.366], [6.058, 0.78, 8.463], [3.358, 8.82, 1.557], [4.319, 4.221, 3.177], [0.485, 1.328, 4.72], [4.371, 8.406, 9.815], [3.227, 6.539, 6.068], [8.195, 0.175, 5.703], [10.261, 1.878, 2.209], [9.797, 1.104, 7.811], [6.212, 1.485, 2.776], [2.512, 2.335, 3.52], [3.796, 3.343, 6.228], [8.532, 2.027, 3.956], [1.561, 7.584, 4.28], [5.303, 0.472, 5.469], [4.391, 0.748, 0.735], [9.445, 1.947, 10.302], [8.387, 10.359, 9.185], [1.366, 0.955, 8.962], [2.292, 4.88, 4.519], [7.752, 7.77, 3.494], [7.519, 3.301, 9.675], [1.215, 9.703, 6.026], [4.727, 9.236, 3.756], [4.997, 7.046, 1.878], [5.561, 3.167, 0.852], [2.247, 6.341, 1.923], [0.49, 9.315, 8.894], [8.437, 7.932, 10.05], [6.89, 0.888, 0.374], [4.236, 5.987, 9.119], [6.063, 9.247, 1.265], [7.865, 2.524, 6.714], [2.797, 1.088, 6.675], [0.446, 4.42, 2.679], [10.169, 7.785, 1.757], [5.517, 5.929, 6.657], [7.158, 5.708, 8.571], [1.197, 9.817, 3.266], [2.032, 2.643, 1.093], [6.238, 8.673, 5.761], [8.672, 8.388, 7.352], [0.635, 3.331, 6.692]], "Si": [[8.713, 3.336, 10.773], [0.786, 9.037, 4.664], [4.846, 8.665, 2.225], [7.987, 8.847, 8.724], [1.114, 7.811, 9.092], [5.014, 9.626, 5.347], [5.687, 1.621, 1.231], [1.852, 6.278, 5.258], [10.444, 4.617, 6.412], [7.425, 6.308, 4.085]], "Zr": [[5.478, 4.403, 9.756], [4.459, 4.961, 5.152], [8.404, 8.658, 1.678], [2.086, 2.537, 5.475], [5.8, 5.055, 2.02], [2.216, 10.13, 7.671], [4.566, 7.432, 7.708], [4.463, 1.922, 7.717], [8.405, 0.961, 1.962], [7.891, 1.573, 8.573], [2.474, 4.273, 2.278], [2.684, 1.416, 10.423], [8.991, 6.043, 9.335], [5.429, 10.08, 9.997], [7.246, 4.677, 6.843], [6.715, 1.767, 4.803], [9.484, 3.783, 3.082], [10.457, 0.178, 9.861], [1.34, 8.087, 1.914], [3.632, 6.9, 0.236], [8.222, 8.955, 5.415], [1.208, 1.098, 2.569], [9.667, 1.664, 5.902]]}}, "structure_relaxed_by_dft": {"cubic_cell_side_angstrom": 10.758, "positions_angstrom": {"O": [[3.909, 9.256, 6.533], [5.837, 6.063, 3.959], [10.745, 6.658, 8.853], [7.945, 5.198, 2.972], [9.57, 3.951, 5.207], [0.498, 5.963, 6.096], [6.337, 8.767, 8.559], [3.725, 0.096, 8.996], [5.825, 3.453, 7.895], [1.655, 7.669, 10.599], [9.348, 10.249, 0.825], [9.313, 4.806, 7.611], [3.979, 4.946, 0.657], [8.109, 10.117, 3.028], [6.659, 5.53, 0.265], [6.263, 3.691, 5.107], [1.237, 0.154, 0.659], [10.004, 8.667, 4.664], [8.169, 3.128, 1.537], [9.599, 4.677, 10.72], [2.378, 7.955, 8.103], [8.018, 6.229, 5.546], [3.79, 2.82, 9.332], [6.041, 0.756, 8.443], [3.339, 8.811, 1.553], [4.337, 4.217, 3.156], [0.481, 1.368, 4.701], [4.336, 8.411, 9.789], [3.243, 6.541, 6.06], [8.177, 0.127, 5.684], [10.256, 1.881, 2.203], [9.756, 1.104, 7.833], [6.191, 1.491, 2.765], [2.56, 2.308, 3.513], [3.857, 3.296, 6.166], [8.529, 1.999, 3.959], [1.556, 7.571, 4.285], [5.289, 0.472, 5.471], [4.383, 0.767, 0.72], [9.42, 1.929, 10.33], [8.343, 10.342, 9.186], [1.345, 0.965, 8.94], [2.315, 4.87, 4.529], [7.737, 7.768, 3.467], [7.561, 3.354, 9.659], [1.194, 9.717, 6.012], [4.709, 9.235, 3.748], [5.006, 7.05, 1.848], [5.581, 3.18, 0.82], [2.243, 6.328, 1.912], [0.463, 9.297, 8.879], [8.38, 7.921, 10.064], [6.891, 0.909, 0.35], [4.256, 5.99, 9.103], [6.032, 9.264, 1.24], [7.839, 2.473, 6.692], [2.778, 1.093, 6.673], [0.48, 4.372, 2.747], [10.142, 7.76, 1.754], [5.528, 5.903, 6.634], [7.109, 5.713, 8.536], [1.188, 9.805, 3.256], [2.036, 2.655, 1.087], [6.198, 8.642, 5.769], [8.659, 8.359, 7.363], [0.67, 3.347, 6.713]], "Si": [[8.726, 3.338, 0.036], [0.78, 9.026, 4.653], [4.831, 8.666, 2.213], [7.954, 8.829, 8.724], [1.073, 7.785, 9.073], [4.988, 9.615, 5.343], [5.682, 1.635, 1.216], [1.855, 6.27, 5.268], [10.432, 4.607, 6.45], [7.434, 6.304, 4.065]], "Zr": [[5.5, 4.421, 9.721], [4.479, 4.956, 5.134], [8.375, 8.639, 1.64], [2.092, 2.545, 5.46], [5.82, 5.056, 2.004], [2.196, 10.117, 7.671], [4.567, 7.423, 7.669], [4.462, 1.913, 7.694], [8.405, 0.958, 1.941], [7.853, 1.581, 8.589], [2.493, 4.275, 2.269], [2.669, 1.435, 10.393], [8.911, 5.999, 9.392], [5.404, 10.071, 9.978], [7.262, 4.663, 6.812], [6.697, 1.767, 4.786], [9.485, 3.759, 3.121], [10.434, 0.174, 9.852], [1.325, 8.078, 1.894], [3.62, 6.902, 0.221], [8.2, 8.879, 5.43], [1.222, 1.101, 2.568], [9.631, 1.599, 5.903]]}}, "run_times": ["melt and quench on the learned potential PET-MAD-S 1.6 (with VASP's single points, to correct its pressure), 6 runs (99 to 102 atoms): 3,998 to 4,612 s each on 4 vCPUs (AMD EPYC).", "r²SCAN+rVV10 relaxation in VASP, 6 runs (99 to 102 atoms): 288 to 1,504 s each on 16 vCPUs (AMD EPYC, Intel Xeon).", "r²SCAN response to a field in VASP, 4 runs (99 to 102 atoms): 1,704 to 2,581 s each on 16 vCPUs (AMD EPYC).", "r²SCAN+rVV10 force constants in VASP, 4 runs (99 to 102 atoms): 571 to 678 s each on 16 vCPUs (AMD EPYC).", "r²SCAN+rVV10 elastic constants in VASP, 6 runs (99 to 102 atoms): 639 to 1,231 s each on 16 vCPUs (AMD EPYC, Intel Xeon).", "HSE06 levels in VASP, 4 runs (99 to 102 atoms): 125 to 313 s each on 16 vCPUs (AMD EPYC, Intel Xeon).", "r²SCAN optical spectrum in VASP, 4 runs (99 to 102 atoms): 603 to 833 s each on 16 vCPUs (AMD EPYC)."]}